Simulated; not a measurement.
{"formula": "InSb", "space_group": "F-43m", "property": "a dopant's or impurity's charge states, levels and formation energy", "of": {"defect": "B on Sb's site"}, "series": ["Guests on Sb's site in InSb (F-43m)", "B on Sb's site in different crystals"], "results": {"r²SCAN+rVV10": {"method": {"name": "r²SCAN+rVV10 supercell at one k-point, searched from several starting structures in PBEsol, corrected for its size, and set against HSE06's band edges, with the energies of the states that are stable or nearly so from a larger supercell of 128 atoms at four k-points", "program": "VASP 6.6.1 for the supercells and the alignment of the band edges, and our DFT code for the host's permittivities, gap in HSE06 and competing phases, with our own scripts for the search, the relaxations and the size correction", "known_error": "As it's run here, against 16 measured levels of s and p elements on a site (12 in Si or Ge), this method was 0.09 eV off on average, or 7% of the gap (34% at worst), where guessing mid-gap is 31% off. That passed our mark. It gave no value for 2 more. For impurities of all sorts it missed our pass mark in Ge, since it lacked over a fifth of the levels and it often mistook the change from one guest to another: 29 levels were 24% of the gap off on average, and mostly too high. The tests of the method as it's run here weren't blind: the calculation, and our rules for which values count, were refined after results on those cases had been seen, though nothing was fitted to them. Formation energies were checked only for 8 interstitial 3d metals in Si, and were 0.43 eV (16%) from measured ones on average, and mostly too low.", "formation_energies": "They are VASP's, all raised by 0.03 eV, which is our DFT code's difference from it on single points at a charge of −2, each with its own elements. That is because VASP's PAW files here are lighter."}, "values": {"host_band_gap_in_HSE06_eV": 0.36, "stable_charges": [0, -1, -2], "further_charges_may_be_stable": true, "transition_levels": [{"charges": "0/-1", "rests_on": "a hydrogen-like model with r²SCAN's band mass", "above_valence_band_eV": 0.02, "below_conduction_band_eV": 0.34, "kind": "shallow acceptor"}, {"charges": "-1/-2", "rests_on": "a hydrogen-like model with r²SCAN's band mass", "above_valence_band_eV": 0.07, "below_conduction_band_eV": 0.29, "kind": "shallow acceptor"}], "formation_energy_with_fermi_level_at_valence_band_top_eV": {"0": 2.84, "-1": 2.85, "-2": 2.92}, "formation_energy_with_fermi_level_in_mid_gap_eV": 2.56, "growth_for_these_energies": {"favours_the_defect": "most", "chemical_potentials_from_elements_at_0_K_eV": {"B": 0.0, "Sb": -0.41}, "in_equilibrium_with": ["elemental B", "elemental In"]}}, "bader_charges": {"method": "Bader's partition of r²SCAN+rVV10's density in our DFT code, on VASP's structures and spins, in units of e. They are usually much smaller than formal charges.", "by_the_cell's_charge": {"−2": {"guest": -0.74, "atom_that_it_replaces": -0.53, "nearest_neighbours": [{"element": "In", "count": 4, "mean_charge": 0.56, "in_the_perfect_crystal": 0.53}]}}}, "second_code": {"method": "Our DFT code repeated the stable states in r²SCAN+rVV10 as single points on VASP's structures and spins, with its own PAW files and its own energies of the elements. It then searched each for a lower electronic state, with the spin free and the atoms held. The structures, the band edges, any change in a larger supercell and any hydrogen-like estimate are taken from the first calculation, so those aren't checked.", "formation_energy_from_the_elements_in_mid_gap": {"VASP_eV": 2.93, "dft_eV": 2.97, "difference_as_percent": 1.1}, "search_by_charge": {"−2": "It found no state more than 0.05 eV lower."}}}, "HSE06": {"method": {"name": "HSE06 supercell at one k-point, with the atoms relaxed from where r²SCAN+rVV10 left them after a search in PBEsol, and corrected for its size, with r²SCAN+rVV10's changes of energy in a larger supercell of 128 atoms at four k-points", "program": "Our DFT code, after the semilocal runs in VASP 6.6.1, with our own scripts for the search, the relaxations and the size correction", "known_error": "As it's run here, against 18 measured levels of s and p elements on a site (13 in Si or Ge), this method was 0.08 eV off on average, or 9% of the gap (36% at worst), and mostly too high, where guessing mid-gap is 32% off. That passed our mark. For impurities of all sorts it missed our pass mark in Ge, since it lacked over a fifth of the levels and it often mistook the change from one guest to another: 30 levels were 24% of the gap off on average, and mostly too high. The tests of the method as it's run here weren't blind: the calculation, and our rules for which values count, were refined after results on those cases had been seen, though nothing was fitted to them."}, "values": {"host_band_gap_eV": 0.36, "stable_charges": [0, -1, -2], "further_charges_may_be_stable": true, "transition_levels": [{"charges": "0/-1", "rests_on": "a hydrogen-like model with r²SCAN's band mass", "above_valence_band_eV": 0.02, "below_conduction_band_eV": 0.35, "kind": "shallow acceptor"}, {"charges": "-1/-2", "rests_on": "a hydrogen-like model with r²SCAN's band mass", "above_valence_band_eV": 0.07, "below_conduction_band_eV": 0.3, "kind": "shallow acceptor"}]}}, "DD-RSH-CAM": {"method": {"name": "DD-RSH-CAM supercell at one k-point, with the atoms relaxed from where r²SCAN+rVV10 left them after a search in PBEsol, and corrected for its size, with r²SCAN+rVV10's changes of energy in a larger supercell of 128 atoms at four k-points", "program": "Our DFT code, after the semilocal runs in VASP 6.6.1, with our own scripts for the search, the relaxations and the size correction", "known_error": "As it's run here, against 16 measured levels of s and p elements on a site (13 in Si or Ge), this method was 0.10 eV off on average, or 10% of the gap (42% at worst), and mostly too high, where guessing mid-gap is 31% off. That passed our mark. It gave no value for 2 more. For impurities of all sorts it missed our pass mark in Ge, since it lacked over a fifth of the levels and it often mistook the change from one guest to another: 30 levels were 23% of the gap off on average, and mostly too high. The tests of the method as it's run here weren't blind: the calculation, and our rules for which values count, were refined after results on those cases had been seen, though nothing was fitted to them."}, "values": {"host_band_gap_eV": 0.44, "stable_charges": [0, -1, -2], "further_charges_may_be_stable": true, "transition_levels": [{"charges": "0/-1", "rests_on": "a hydrogen-like model with r²SCAN's band mass", "above_valence_band_eV": 0.02, "below_conduction_band_eV": 0.42, "kind": "shallow acceptor"}, {"charges": "-1/-2", "rests_on": "a hydrogen-like model with r²SCAN's band mass", "above_valence_band_eV": 0.07, "below_conduction_band_eV": 0.37, "kind": "shallow acceptor"}]}}}, "agreement": "The functionals r²SCAN+rVV10, HSE06 and DD-RSH-CAM agree that this defect can turn negative (an acceptor level), and that it is stable at a charge of 0, −1 and −2. A level counts here however deep it is, and needn't dope the crystal. Further charges may be stable in each. Of the levels that can be compared, (−1/−2) differs most: r²SCAN+rVV10, HSE06 and DD-RSH-CAM make it shallow by the same hydrogen-like model, and differ by 3% of the gap. These results aren't independent: the hybrids start from r²SCAN+rVV10's structures and spins, or from each other's, and try no other charge, and r²SCAN+rVV10 takes HSE06's band edges.", "formation_energy_from_the_elements_in_mid_gap": {"about": "The guest comes from its element at 0 K, and any atom that it replaces returns to its own, so no compound limits their chemical potentials. The Fermi level is in the middle of HSE06's gap, and each method has its own lowest charge there. The elements have r²SCAN's structures and magnetic orders in each method, but for weak moments and moves worth under 0.05 eV, and any change that r²SCAN found in a larger supercell is added in each. Unless it's noted otherwise, the r²SCAN and rev-vdW-DF2 values are VASP's, shifted by our DFT code's difference from it on single points in r²SCAN. The HSE06 value comes from the same code and supercells as its levels, with no dispersion forces. The rev-vdW-DF2 value comes from single points in VASP on r²SCAN's structures and spins, at each charge within 0.5 eV of the lowest in r²SCAN. HSE06's and rev-vdW-DF2's formation energies haven't been checked against measurements.", "r²SCAN+rVV10": {"program": "VASP, shifted towards our DFT code", "charge": -2, "energy_eV": 2.97}, "HSE06": {"program": "our DFT code", "charge": -2, "energy_eV": 3.06, "by_charge_with_fermi_level_at_valence_band_top_eV": {"−2": 3.43}}, "rev-vdW-DF2": {"program": "VASP, shifted towards our DFT code", "charge": -2, "energy_eV": 2.44}, "agreement": {"on_the_sign": "they agree", "spread_eV": 0.62, "spread_as_percent_of_the_mean_size": 22}}, "explaining_quantities": {"about": "These are for the first supercell, and the charges that came out stable, except those whose energy is only an estimate. Each functional relaxes from the last one's structure, and stops once it's predicted to gain under 8 meV more (16 in r²SCAN, after its first step), so distances may be a few hundredths of an Å off its own minimum, or still the last one's. One k-point can split bonds that should be equal, by as much as 6% for a soft centre in a narrow gap, and so a splitting of that size doesn't show a real distortion. A guest's move off its site may be false too. Orbitals are Kohn–Sham ones at the supercell's one k-point, which misses the band edges, and count from that functional's own valence-band top with no correction for the cell's charge, so they aren't transition levels. The nearest atoms needn't all be bonded.", "host_band_edges_on_r²SCAN+rVV10's_structure_with_the_mean_potentials_aligned": {"r²SCAN+rVV10": {"valence_band_top_eV": 0.0, "conduction_band_bottom_eV": 0.11}, "HSE06": {"valence_band_top_eV": -0.2, "conduction_band_bottom_eV": 0.16}}, "host_static_permittivity_in_HSE06_principal_values": [16.0, 16.0, 16.0], "r²SCAN+rVV10": {"moments_and_shares": "within VASP's atomic spheres", "nearest_atoms_of_the_replaced_atom_Å": {"In": [2.82, 2.82, 2.82, 2.82]}, "by_charge": {"-2": {"no_atom_moved_in_this_functional": true, "nearest_atoms_Å": {"In": [2.31, 2.31, 2.32, 2.32]}, "guest_off_its_site_Å": 0.03, "largest_move_of_a_host_atom_Å": 0.53, "the_cell's_moment_μB": 0, "highest_filled_orbital": {"eV": -0.01, "percent_on_the_guest": 3}, "lowest_empty_orbital": {"eV": 1.24, "percent_on_the_guest": 2}}}}, "HSE06": {"moments_and_shares": "Hirshfeld's and Voronoi's, in our DFT code", "nearest_atoms_of_the_replaced_atom_Å": {"In": [2.82, 2.82, 2.82, 2.82]}, "by_charge": {"-2": {"nearest_atoms_Å": {"In": [2.3, 2.31, 2.32, 2.32]}, "guest_off_its_site_Å": 0.03, "largest_move_of_a_host_atom_Å": 0.53, "the_cell's_moment_μB": 0, "highest_filled_orbital": {"eV": -0.05, "percent_on_the_guest": 4}, "lowest_empty_orbital": {"eV": 1.59, "percent_on_the_guest": 2}}}}, "DD-RSH-CAM": {"moments_and_shares": "Hirshfeld's and Voronoi's, in our DFT code", "nearest_atoms_of_the_replaced_atom_Å": {"In": [2.82, 2.82, 2.82, 2.82]}, "by_charge": {"-2": {"no_atom_moved_in_this_functional": true, "nearest_atoms_Å": {"In": [2.31, 2.31, 2.32, 2.32]}, "guest_off_its_site_Å": 0.03, "largest_move_of_a_host_atom_Å": 0.53, "the_cell's_moment_μB": 0, "highest_filled_orbital": {"eV": -0.04, "percent_on_the_guest": 4}, "lowest_empty_orbital": {"eV": 1.59, "percent_on_the_guest": 2}}}}}, "structure": {"host": {"relaxed_in": "r²SCAN+rVV10", "relaxed_by": "our DFT code", "cell": {"a": 6.521}, "sites": [["In", "4a", 0, 0, 0], ["Sb", "4c", 0.25, 0.25, 0.25]], "starting_structure": "a measured one from the Crystallography Open Database"}, "defect_in_r²SCAN+rVV10": {"supercell_vectors_Å": [[9.781, 0.0, -9.781], [0.0, 9.781, -9.781], [9.781, 9.781, 0.0]], "the_16_nearest_atoms_from_the_guest_by_charge_Å": {"-2": [["In", 1.35, 1.28, -1.36], ["In", -1.36, 1.28, 1.36], ["In", -1.32, -1.39, -1.3], ["In", 1.32, -1.38, 1.32], ["Sb", 3.18, 3.15, -0.08], ["Sb", -3.17, -0.1, -3.16], ["Sb", -0.09, 3.15, 3.2], ["Sb", -3.19, 3.16, 0.09], ["Sb", 0.09, 3.17, -3.18], ["Sb", 3.17, -0.12, 3.18], ["Sb", -0.04, -3.23, -3.18], ["Sb", 3.21, 0.01, -3.2], ["Sb", -3.21, 0.0, 3.21], ["Sb", 0.04, -3.22, 3.2], ["Sb", 3.2, -3.22, 0.05], ["Sb", -3.2, -3.23, -0.02]]}}}, "notes": {"on all the methods": ["Charges from 0 to −2 were calculated, in a supercell of 54 atoms whose images lie 13.8 Å apart. There, at one mean-value k-point, away from Γ, VASP relaxed 15 defect structures with PBEsol, and then, with r²SCAN+rVV10, the best at each charge that the defect held. A relaxation stops, often at its first step in the second functional, once it is predicted to gain under 4 meV more in the first or 8 meV in the second (16 after its first step), and that gain is counted. One that runs out of steps may have up to 50 meV left. The size correction (after Kumagai and Oba) uses a static permittivity of 16.0, from our DFT code's perturbation theory with HSE06. That permittivity may not be converged. Of the structures in PBEsol, 4 began from random distortions, at a charge of −2. Where PBEsol left other forms near the best there, the lowest few were relaxed in r²SCAN+rVV10 too. Last, one in PBEsol began from the best structure of a nearby charge. That stage found no clearly lower state that is counted.", "At a charge of −2, it has 4 In at 2.31 Å, where Sb had 4 In at 2.82 Å.", "No run was made at a positive charge, since the search stops where PBEsol shows no level of the defect's own for more holes, so such a state isn't ruled out.", "Only the nearest neighbours are listed, so longer bonds may be left out.", "Every value leaves out spin–orbit coupling.", "The host was relaxed with its symmetry kept. On a coarser k-mesh that both codes took, VASP's gap with the supercell's PAW files differs from our DFT code's in HSE06 by +0.021 eV (+5.8%), and in DD-RSH-CAM by +0.098 eV (+22.5%). The conduction-band bottom is set by our DFT code's gap, so depths below it from VASP's cells would change by as much against VASP's own.", "DD-RSH-CAM's share of exact exchange comes from the electronic permittivity in HSE06, since r²SCAN nearly closes the gap, and wasn't made self-consistent. Fitted to the screening in the random-phase approximation on r²SCAN's bands, its inverse range is 1.12 Å⁻¹.", "Spin–orbit coupling closes the host's gap in r²SCAN, or nearly does, and may invert its bands, so that gap's change may understate how far the edges move.", "The search can still miss a lower structure. In 91 settled defects of a random sample, twelve further random starting structures at each charge that they held lowered the least energy at some Fermi level by over 0.1 eV in 11, in r²SCAN's first supercell. The median of those falls was 0.4 eV (17% of the gap), and the largest 1.9 eV. Counting unstable charges too, 27 of 424 states fell by over 0.1 eV. This record's values include no such further random structures.", "To scale any error here, 0.1 eV is 28% of this crystal's gap in HSE06. The tests and other runs of ours that the methods' notes cite mostly used earlier builds of the programs."], "on r²SCAN+rVV10": ["Aligned by the mean electrostatic potential, HSE06's valence-band top lies 0.20 eV below r²SCAN+rVV10's, and its conduction-band bottom 0.05 eV above r²SCAN+rVV10's, whose gap is 0.11 eV with the supercell's settings. Spin–orbit coupling is left out, and may narrow that gap by up to a few tenths of an eV. Unless it is said below, a deep level stays put while those edges move, so its depth changes by that edge's shift.", "With r²SCAN+rVV10, VASP also relaxed the states that are stable or nearly so in a larger supercell, of 128 atoms whose images lie 18.4 Å apart, and corrected them likewise. That changed their energies by −0.09 eV at −2. In that cell they and the perfect crystal were last relaxed with four k-points in place of one, which by itself changed their energies by up to 0.01 eV. The results include those changes, while the structures are the first cell's. Any other charge takes the change of the nearest one that was repeated. Counting from the valence-band top, the first cell alone gave (0/−1) shallow, about 0.016 eV from the valence-band top by a hydrogen-like model; (−1/−2) shallow, about 0.066 eV from the valence-band top by a hydrogen-like model.", "The level (0/−1) is shallow: no deeper state of its hole was found by a search that began in PBEsol, and a hydrogen-like model with a calculated band mass of 0.31 free-electron masses binds it by roughly 0.016 eV. The level (−1/−2) is shallow: no deeper state of its hole was found by a search that began in PBEsol, and a hydrogen-like model with a calculated band mass of 0.31 free-electron masses binds it by roughly 0.066 eV.", "The chemical potentials rest on energies at 0 K in r²SCAN+rVV10, by our DFT code, of the elements, the host and any competing phases, each relaxed within its symmetry and searched for lower magnetic states in small cells. Those phases were picked from lists of known and predicted crystals by earlier calculations and learned potentials' estimates, so one may have been missed. Unmeasured cells that seem to be only the host with a little of the guest weren't counted."], "on HSE06": ["Our DFT code then relaxed the perfect cell and three of the defect's structures in HSE06, on the same lattice but without dispersion forces. The perfect cell's atoms hardly moved. The valence-band top is the perfect cell's highest level, moved by HSE06's step from its k-point to the true top, and the gap of 0.4 eV is HSE06's by our DFT code. Spin–orbit coupling is left out, and may narrow that gap by up to a few tenths of an eV.", "At each structure's end our DFT code searched for a lower electronic state, with the net spin free. The atoms were held in that search, so it can miss a state that is lower only once they have moved. For the states that count it found none more than 0.03 eV lower.", "With r²SCAN+rVV10, VASP also relaxed the states that are stable or nearly so in a larger supercell, of 128 atoms whose images lie 18.4 Å apart, and corrected them likewise. That changed their energies by −0.09 eV at −2. In that cell they and the perfect crystal were last relaxed with four k-points in place of one, which by itself changed their energies by up to 0.01 eV. HSE06 wasn't run in that cell, and its energies at those charges are given the same changes. Any other charge takes the change of the nearest one that was repeated.", "As the Fermi level rises through the gap, the defect's charge goes from 0 to −1, then −2. (0/−1) is shallow: no deeper state of its hole was found, and a hydrogen-like model with a calculated band mass of 0.31 free-electron masses binds it by roughly 0.016 eV. (−1/−2) is shallow: no deeper state of its hole was found, and a hydrogen-like model with a calculated band mass of 0.31 free-electron masses binds it by roughly 0.066 eV. No positive state was found to be stable in the gap.", "Counting from the valence-band top, the study from r²SCAN+rVV10's energies, in the same gap, has (0/−1) shallow, about 0.016 eV from the valence-band top by a hydrogen-like model; (−1/−2) shallow, about 0.066 eV from the valence-band top by a hydrogen-like model.", "In HSE06 some of the charge is in a band at a charge of −1, so that state is left out.", "The defect's own relaxation in HSE06 gained 0.02 eV at 0 and 0.01 eV at −2.", "These further numbers aren't settled. A state at a charge of −1 isn't counted, since some of the charge is in a band. If it is counted, then by HSE06's own states, at 0, −1 and −2, (−1/−2) lies 0.13 eV below the conduction-band bottom. The energy of so spread a hole depends on the cell. At its one k-point, the perfect crystal's highest filled level lies 0.17 eV below the valence-band top, and the hole gains up to 0.07 eV by exchange with itself.", "A shallow level's depth isn't the hybrid's own, since the model takes the mass and permittivity that the study in r²SCAN used."], "on DD-RSH-CAM": ["Our DFT code then relaxed the perfect cell and three of the defect's structures in DD-RSH-CAM, on the same lattice but without dispersion forces. The perfect cell's atoms hardly moved. The valence-band top is the perfect cell's highest level, moved by DD-RSH-CAM's step from its k-point to the true top, and the gap of 0.4 eV is DD-RSH-CAM's by our DFT code. Spin–orbit coupling is left out, and may narrow that gap by up to a few tenths of an eV. DD-RSH-CAM's share of exact exchange falls from 100% at short range to 7% at long range, which is the inverse of the crystal's electronic permittivity, and is half way between at 0.4 Å.", "At each structure's end our DFT code searched for a lower electronic state, with the net spin free. The atoms were held in that search, so it can miss a state that is lower only once they have moved. For the states that count it found none more than 0.03 eV lower.", "With r²SCAN+rVV10, VASP also relaxed the states that are stable or nearly so in a larger supercell, of 128 atoms whose images lie 18.4 Å apart, and corrected them likewise. That changed their energies by −0.09 eV at −2. In that cell they and the perfect crystal were last relaxed with four k-points in place of one, which by itself changed their energies by up to 0.01 eV. DD-RSH-CAM wasn't run in that cell, and its energies at those charges are given the same changes. Any other charge takes the change of the nearest one that was repeated.", "As the Fermi level rises through the gap, the defect's charge goes from 0 to −1, then −2. (0/−1) is shallow: no deeper state of its hole was found, and a hydrogen-like model with a calculated band mass of 0.31 free-electron masses binds it by roughly 0.016 eV. (−1/−2) is shallow: no deeper state of its hole was found, and a hydrogen-like model with a calculated band mass of 0.31 free-electron masses binds it by roughly 0.066 eV. No positive state was found to be stable in the gap.", "Counting from the valence-band top, the study from r²SCAN+rVV10's energies, in HSE06's gap of 0.4 eV, has (0/−1) shallow, about 0.016 eV from the valence-band top by a hydrogen-like model; (−1/−2) shallow, about 0.066 eV from the valence-band top by a hydrogen-like model.", "In DD-RSH-CAM some of the charge is in a band at a charge of −1, so that state is left out.", "The defect's own relaxation in DD-RSH-CAM gained 0.01 eV at 0 and 0.00 eV at −2.", "These further numbers aren't settled. A state at a charge of −1 isn't counted, since some of the charge is in a band. If it is counted, then by DD-RSH-CAM's own states, at 0, −1 and −2, (−1/−2) lies 0.15 eV below the conduction-band bottom. The energy of so spread a hole depends on the cell. At its one k-point, the perfect crystal's highest filled level lies 0.15 eV below the valence-band top, and the hole gains up to 0.11 eV by exchange with itself.", "A shallow level's depth isn't the hybrid's own, since the model takes the mass and permittivity that the study in r²SCAN used."]}, "run_times": ["HSE06 single point, with a search for lower states, in our DFT code (54 atoms): 195 s on 8 vCPUs (AMD EPYC).", "HSE06 relaxation, with a search for lower states, in our DFT code, 4 runs (54 atoms): 96 to 334 s each on 8 vCPUs (AMD EPYC).", "HSE06 band edges of the host in our DFT code (2 atoms): 6 s on 16 vCPUs (AMD EPYC).", "DD-RSH-CAM single point, with a search for lower states, in our DFT code (54 atoms): 255 s on 8 vCPUs (AMD EPYC).", "DD-RSH-CAM relaxation, with a search for lower states, in our DFT code, 4 runs (54 atoms): 141 to 816 s each on 8 vCPUs (AMD EPYC, Intel Xeon).", "DD-RSH-CAM band edges of the host in our DFT code (2 atoms): 6 s on 16 vCPUs (AMD EPYC).", "HSE06 single point of a reference in our DFT code, 2 runs (2 to 12 atoms): 18 s each on 8 vCPUs (AMD EPYC).", "r²SCAN+rVV10 single point, with a search for lower states, in our DFT code, 2 runs (54 atoms): 46 to 74 s each on 8 vCPUs (AMD EPYC, Intel Xeon).", "r²SCAN+rVV10 single point of a reference in our DFT code, 2 runs (2 to 12 atoms): 3 to 5 s each on 8 vCPUs (AMD EPYC, Intel Xeon)."]}